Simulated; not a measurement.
{"formula": "GaSbO3", "space_group": "R-3", "property": "refractive index and optical absorption", "method": {"name": "r²SCAN+rVV10 by independent particles, moved to HSE06's gap, without excitons, local fields, phonons or spin–orbit coupling", "program": "dft", "known_error": "In our tests on 54 crystals with direct gaps over 1.2 eV, it missed the refractive index measured below the gap by 3% on average, while Abbe numbers were about a quarter too high, and absorption near the edge was often only half the measured."}, "notes": ["Local fields would lower the index and the absorption most for light polarised perpendicular to its layers. In our tests on four layered semiconductors, that index less the one within the layers was 0.2 to 0.6 too high, so a large birefringence may be half the real one, and a small one many times too small or of the wrong sign. If p, d or f levels of Sb form a band edge, spin–orbit coupling mixes them, which can brighten a weak or forbidden transition, though not one that parity forbids.", "Coordinates of k are in the reciprocal axes of the conventional cell.", "The remaining notes are on the crystal's structure and ground state.", "The gap in r²SCAN+rVV10 is typically 20 to 30% too narrow, by our tests."], "values": {"refractive_index_at_long_wavelengths": 1.98, "electronic_permittivity": 3.92, "refractive_index_at_589_nm": 2.04, "refractive_index_at_589_nm_by_polarisation": {"across c": 2.08, "along c": 1.95}, "birefringence_at_long_wavelengths": 0.112, "birefringence_at_589_nm": 0.125, "abbe_number": 24, "onset_of_direct_absorption_at_1_per_μm_eV": 4.45, "onset_above_band_gap_eV": 0.44, "onset_of_direct_absorption_at_10_per_μm_eV": 4.57, "direct_absorption_at_589_nm_per_μm": 0, "efficiency_of_an_ideal_solar_cell_0.5_μm_thick_by_direct_absorption_percent": 0.0}, "structure": {"cell": {"a": 5.007, "c": 20.246}, "sites": [["Ga", "6c", 0, 0, 0.1667], ["Sb", "6c", 0, 0, 0.3995], ["O", "18f", 0.0004, 0.3464, 0.5537]], "relaxed_in": "r²SCAN+rVV10", "starting_structure": "a calculated one from the Open Quantum Materials Database"}, "ground_state": {"method": "r²SCAN+rVV10", "program": "dft", "energy_above_hull_meV_per_atom": 23, "magnetic_order": "none"}, "notes_on_the_results": {"notes": ["Every transition is moved up by 0.83 eV, which makes the least direct gap 4.45 eV, as in HSE06. The band gap in HSE06 is 4.01 eV, and without phonons nothing is absorbed between the two.", "The transition across r²SCAN+rVV10's least direct gap, at a point near k = (0.3, 0.28, 0.66), is weak: its Kane energy 2|p|²/m is 0.86 eV, as a mean over polarisations (1.2 across c and 0.08 along c). The first transition at that point whose mean Kane energy is 1 eV or more lies 1.51 eV higher.", "The polarisations' onsets lie close together: their spread, from where one reaches 1 per μm to where all do, is 0.07 eV.", "Up to 11 eV, the mean ε₂, smoothed, has peaks of 4.8 at 5.4 eV, 4.4 at 6.7 eV and 4.4 at 8.3 eV.", "The onsets share the error of HSE06's gap. In our tests on crystals other than halides to which it gave 4 to 6 eV, HSE06 missed 14 measured band gaps by 0.4 eV on average, nearly always too narrow, and 28 edges of absorption by as much, either way."]}, "run_times": {"this_property": ["HSE06 single point with band energies (10 atoms, 49 k-points, bands at 5 k-points): 15 s on 16 vCPUs (AMD EPYC).", "r²SCAN+rVV10 single point with independent-particle optics, 2 runs (10 atoms, 196 k-points): 22 s (1 k-point for the optics, 19 empty bands) and 3.3 min (32 empty bands) on 4 vCPUs (AMD EPYC).", "Together these used 19 vCPU-minutes."]}}